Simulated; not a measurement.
{"formula": "TiNb(PO4)3", "space_group": "R3c", "property": "Pockels effect", "method": {"name": "r²SCAN perturbation theory for χ⁽²⁾, the Raman tensors, the Born charges and the vibrations at Γ, in a clamped cell at 0 K and at low optical frequency", "program": "The DFT code, with our own scripts for combining those by Veithen, Gonze and Ghosez's formula", "known_error": "In our tests on ten bulk crystals with gaps over 1.5 eV in r²SCAN, a main entry was typically 16% from the measured one and 0.6 to 1.3 times it, but three or four times off against films of AlN and GaN, and other entries were rougher."}, "notes": ["r is in Voigt's notation, with x along a and z along c. Symmetry gives the entries that aren't listed, and all change sign in the inverted crystal.", "Each largest value is over all polarisations of the light and directions of the field. The field's sense, which isn't given, is the one that makes r positive, and its parts' signs follow that.", "A field E changes the refractive index n by −n³rE/2.", "The remaining notes are on the crystal's structure and ground state.", "In a wide-gap oxide of Ti, V, Nb, Ta, Mo or W, the gap in r²SCAN is typically 0 to 15% below the measured edge of absorption, by our tests."], "structure": {"cell": {"a": 8.625, "c": 22.028}, "sites": [["Ti", "6a", 0, 0, 0.0001], ["Nb", "6a", 0, 0, 0.2186], ["P", "18b", 0.0078, 0.2852, 0.1079], ["O", "18b", 0.0283, 0.2015, 0.7666], ["O", "18b", 0.0336, 0.1981, 0.0522], ["O", "18b", 0.1647, 0.4705, 0.8313], ["O", "18b", 0.1697, 0.4694, 0.1175]], "relaxed_in": "r²SCAN", "starting_structure": "a calculated one from the Materials Project"}, "values": {"largest_r_pm_per_V": 0.54, "largest_n3r_pm_per_V": 3.6, "largest_n3r_over_the_permittivity_along_the_field_pm_per_V": 0.28, "of_the_largest_r": {"light_polarised": "at θ = 61° from z and φ = −30° from x", "field": "at θ = 63° from z and φ = −30° from x", "electrons_part_pm_per_V": 0.02, "ions_part_pm_per_V": 0.53, "clamped_permittivity_along_the_field": 12.7, "vibrations_that_give_most": [{"frequency_cm-1": 316, "part_pm_per_V": 1.49, "kinetic_energy": "60% on O, 21% on Nb and 18% on Ti"}, {"frequency_cm-1": 329, "part_pm_per_V": -1.27, "kinetic_energy": "48% on Ti and 42% on O"}, {"frequency_cm-1": 991, "part_pm_per_V": 0.58, "kinetic_energy": "68% on O and 32% on P"}]}, "r_pm_per_V": {"r51": 0.32, "r13": 0.3, "r22": 0.28, "r33": 0.07}, "electrons_parts_pm_per_V": {"r51": 0.01, "r13": 0.01, "r22": -0.03, "r33": 0.26}, "ions_parts_pm_per_V": {"r51": 0.3, "r13": 0.29, "r22": 0.32, "r33": -0.19}, "refractive_indices_for_light_polarised": {"across c": 1.889, "along c": 1.84}}, "ground_state": {"method": "r²SCAN", "program": "dft", "energy_above_hull_meV_per_atom": 0, "magnetic_order": "none"}, "notes_on_the_results": {"notes": ["The electrons' response keeps r²SCAN's own gap, which is about 3.4 eV on its k-mesh, though a mesh can miss the band edges. The cell is clamped, as above its acoustic resonances, so the part that a piezoelectric strain adds is left out.", "The product n³r is largest for about the same light and field as r.", "The ratio of n³r to the clamped permittivity along the field is largest for about the same light and field as r."]}, "run_times": {"this_property": ["r²SCAN DFPT Raman tensors and χ⁽²⁾ with their ground state (34 atoms, 2×2×2 k-mesh, further k-points of its own for the field's response): 4.0 min on 16 vCPUs (Intel Xeon).", "r²SCAN DFPT Γ-point phonons, permittivity and Born charges with their ground state (34 atoms, 25 k-points, further k-points of its own for the field's response): 72 s on 16 vCPUs (AMD EPYC).", "Together these used 84 vCPU-minutes."]}}